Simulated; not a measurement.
{"formula": "Ni2NbSn", "space_group": "P6_3/mmc", "property": "plasma frequency and Fermi velocity", "method": {"name": "r²SCAN", "program": "The DFT code and BoltzTraP2 26.3.1", "known_error": "In our tests on 28 metals, its plasma frequencies missed the measured ones by 13% in the median and were mostly too high, most of all in the magnets Fe and FeSn, at 1.7 and 2.6 times the measured."}, "notes": ["BoltzTraP2 interpolated the bands from 150 irreducible k-points. The sums over the Fermi surface are at 300 K, without spin–orbit coupling. The plasma frequency is Drude's, unscreened. All electrons are taken to have one mean free path λ, which isn't calculated. Correlations that make electrons heavier are left out."], "caution": "The crystal's structure or ground state is in some doubt; see the notes after the results.", "values": {"plasma_frequency_eV": 2.77, "rms_fermi_velocity_1e5_m_per_s": 2.49, "resistivity_times_mean_free_path_1e-16_ohm_m2": 16.6, "lowest_plasma_frequency_eV": 2.63, "highest_plasma_frequency_eV": 2.84, "resistivity_times_mean_free_path_along_best_axis_1e-16_ohm_m2": 16.0, "resistivity_times_mean_free_path_along_worst_axis_1e-16_ohm_m2": 17.0}, "structure": {"cell": {"a": 4.188, "c": 7.814}, "sites": [["Ni", "4f", "1/3", "2/3", 0.5941], ["Nb", "2c", "1/3", "2/3", 0.25], ["Sn", "2a", 0, 0, 0]], "relaxed_in": "r²SCAN", "starting_structure": "a calculated one from the Alexandria database"}, "ground_state": {"method": "r²SCAN", "program": "dft", "energy_above_hull_meV_per_atom": 41, "magnetic_order": "none"}, "notes_on_the_results": {"notes": ["The plasma frequency is 2.84 eV in the ab plane and 2.63 along c, with a root mean square of 2.77. On their own k-mesh, these sums have 0.71 states per eV and atom at the Fermi level.", "The resistivity times λ is 17.0 × 10⁻¹⁶ Ω m² in the ab plane and 16.0 along c, with a harmonic mean of 16.6.", "The remaining notes are on the crystal's structure and ground state.", "Learned potentials relaxed some other structures of this formula and put them higher, and DFT didn't calculate them, so one may still be lower."]}, "run_times": {"this_property": ["r²SCAN single point with band energies, 2 runs (8 atoms, 500 k-points): 15 s (bands at 150 k-points) and 18 s (bands at 64 k-points) on 4 vCPUs (AMD EPYC).", "r²SCAN single point with band energies (8 atoms, 500 k-points, bands at 320 k-points): 9 s on 16 vCPUs (AMD EPYC).", "BoltzTraP2, band interpolation and Boltzmann transport, 2 runs (8 atoms, 6 bands): 3 s (64 irreducible k-points) and 4 s (150 irreducible k-points) on 4 vCPUs (Intel Xeon).", "Together these used 5.1 vCPU-minutes."]}}